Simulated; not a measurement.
{"formula": "Ba2MnS4", "space_group": "I4/mmm", "property": "band gap", "method": {"name": "HSE06, without phonons or spin–orbit coupling", "program": "dft", "known_error": "In our tests HSE06 left no gap in two magnets that are measured to have one of about 1 eV or more."}, "notes": ["The calculation keeps the crystal's symmetry, so it could miss a gap that needs orbitals or charges to order, or atoms to pair.", "The remaining notes are on the crystal's structure and ground state.", "Without a U, r²SCAN+rVV10 can turn an insulating sulfide or selenide with moments into a metal, as r²SCAN did GaV₄S₈ in our tests, though most such metals had no gap in HSE06 either.", "r²SCAN+rVV10 can give a metal moments that are too large, or that the real one lacks, and can choose the wrong order."], "structure": {"cell": {"a": 4.719, "c": 15.455}, "sites": [["Ba", "4e", 0, 0, 0.3587], ["Mn", "2a", 0, 0, 0], ["S", "4c", 0, 0.5, 0], ["S", "4e", 0, 0, 0.1568]], "relaxed_in": "r²SCAN+rVV10", "starting_structure": "a calculated one from the Alexandria database"}, "values": {"band_gap_eV": 0.0}, "ground_state": {"method": "r²SCAN+rVV10", "program": "dft", "energy_above_hull_meV_per_atom": 57, "band_gap_eV": 0.0, "magnetic_order": "ferromagnetic"}, "notes_on_the_results": {"notes": ["It isn't counted as a half-metal in HSE06: the minority spin has a gap of 2.01 eV, but the Fermi level lies at or beyond its lower edge."]}, "run_times": {"this_property": ["HSE06 single point with band energies, 2 runs (7 atoms, 147 k-points, bands at 9 k-points, spin-polarised): 36 to 37 s each on 16 vCPUs (AMD EPYC).", "PBEsol+U single point, 6 runs (7 atoms, 3×3×3 k-mesh, spin-polarised): 5 to 8 s each on 4 vCPUs (AMD EPYC), summing to 39 s.", "PBEsol+U search for the lowest filling of the orbitals (7 atoms, 3×3×3 k-mesh, spin-polarised, light settings): 4 s on 4 vCPUs (AMD EPYC).", "Together these used 22 vCPU-minutes."]}}